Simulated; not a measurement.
{"formula": "Ti6AuSb", "space_group": "Pm-3", "property": "Bader charges", "method": {"name": "r²SCAN, with Bader's analysis of the density", "program": "our DFT code", "known_error": "In our tests on over 100 crystals, our DFT code's and VASP's mean charges of an element differed by 0.01 e in the median, and by about 0.3 e at most, in perchlorates, where our DFT code's match a calculation with all the electrons."}, "notes": ["A Bader charge is not an oxidation state: in a salt it's usually smaller, and in an alloy it also counts how the atoms share the space.", "Our own script averages the atoms' charges, and gives any maximum of the density on a bond between two like atoms of a non-metal or metalloid to those atoms.", "Electrons between the atoms, as in an electride, count as an atom's unless the density has a maximum there.", "The values leave out spin–orbit coupling."], "caution": "The crystal's structure or ground state is in some doubt; see the notes after the results.", "values": {"mean_charges_e": {"Ti": 0.72, "Au": -2.55, "Sb": -1.79}, "mean_basin_volumes_Å3": {"Ti": 13.3, "Au": 28.1, "Sb": 28.0}}, "structure": {"cell": {"a": 5.142}, "sites": [["Ti", "6f", 0.2431, 0, 0.5], ["Au", "1a", 0, 0, 0], ["Sb", "1b", 0.5, 0.5, 0.5]], "relaxed_in": "r²SCAN", "starting_structure": "a calculated one from the Open Quantum Materials Database"}, "ground_state": {"method": "r²SCAN", "program": "our DFT code", "energy_above_hull_meV_per_atom": 1, "magnetic_order": "antiferromagnetic", "kind_of_order_is_decided_in_this_method": false}, "notes_on_the_results": {"notes": ["The remaining notes are on the crystal's structure and ground state.", "The magnetic order is undecided, since the lowest states are too close to rank with confidence. Only some starts reach its moments, and DFT often gives such a metal moments that the real one lacks, so this one's may not be real."]}, "run_times": {"this_property": ["Our DFT code, r²SCAN single point with Bader charges (16 atoms, 7×7×7 k-mesh, spin-polarised): 51 s on 16 vCPUs (AMD EPYC)."]}}